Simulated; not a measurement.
{"formula": "RbPb2Br5", "space_group": "I4/mcm", "property": "electronic permittivity and Born charges", "method": {"name": "HSE06 perturbation theory, with the ions held, on the structure from r²SCAN+rVV10", "program": "dft", "known_error": "In our tests of HSE06 on 19 crystals without moments, the electronic permittivity was typically 2% from the measured one, and at worst 35% too low."}, "notes": ["Those differ slightly, which adds to the error of any difference between the runs, and can by itself fail a check.", "The indices and the reflectance, at normal incidence, hold well below the gap and above the vibrations, and the polarisability is by Clausius and Mossotti's relation. A single permittivity is a mean over directions, and the single index and the reflectance follow from the mean electronic permittivity. The principal indices are listed lowest first, and the birefringence is their spread.", "Tensors have x along a and y in the plane of a and b, and a Born tensor is that of the atom at its site's listed position, with a row for each direction of the field. An element's sites are numbered in the structure's order.", "The structure's stability wasn't tested in HSE06.", "The values leave out spin–orbit coupling.", "The remaining notes are on the crystal's structure and ground state.", "Without spin–orbit coupling, the gap in r²SCAN+rVV10 of a halide of Tl or Pb is typically about 10% too narrow.", "With spin–orbit coupling a gap in r²SCAN+rVV10 is usually too narrow, so it needn't be nearer the real one than the gap without."], "caution": "Some of these results are doubtful; see the notes after them.", "values": {"electronic_permittivity": 4.44, "refractive_index": 2.11, "principal_refractive_indices": [1.937, 2.186, 2.186], "birefringence": 0.249, "reflectance_below_the_gap": 0.127, "electronic_polarisability_Å3_per_formula_unit": 32.4, "electronic_permittivity_tensor": [[4.78, 0, 0], [0, 4.78, 0], [0, 0, 3.75]], "born_charges_e": [{"site": "Rb", "mean": 1.37, "tensor": [[1.25, 0, 0], [0, 1.25, 0], [0, 0, 1.62]]}, {"site": "Pb", "mean": 3.42, "tensor": [[4.03, 0.08, 0], [0.08, 4.03, 0], [0, 0, 2.2]]}, {"site": "Br1", "mean": -1.9, "tensor": [[-2.57, 0.16, 0], [-0.16, -2.57, 0], [0, 0, -0.57]]}, {"site": "Br2", "mean": -1.58, "tensor": [[-1.69, -0.22, -0.13], [-0.22, -1.69, -0.13], [-0.04, -0.04, -1.36]]}]}, "structure": {"cell": {"a": 8.394, "c": 14.41}, "sites": [["Rb", "4a", 0, 0, 0.25], ["Pb", "8h", 0.1633, 0.6633, 0], ["Br", "4c", 0, 0, 0], ["Br", "16l", 0.1549, 0.6549, 0.3629]], "relaxed_in": "r²SCAN+rVV10", "starting_structure": "a measured one from the Crystallography Open Database"}, "ground_state": {"method": "r²SCAN+rVV10", "program": "dft", "energy_above_hull_meV_per_atom": 0, "magnetic_order": "none"}, "notes_on_the_results": {"notes": ["The field's k-mesh was a little too coarse. So HSE06's response is corrected by two thirds of the change that r²SCAN shows from that mesh to a converged one, since HSE06's electronic permittivity changed by about that share in our tests. Uncorrected, the mean electronic permittivity is 4.37."]}, "run_times": {"this_property": ["HSE06 single point (16 atoms, 9 k-points): 13 s on 16 vCPUs (Intel Xeon).", "HSE06 DFPT permittivity and Born charges with their ground state (16 atoms, 9 k-points): 2.9 min on 32 vCPUs (Intel Xeon).", "r²SCAN DFPT permittivity and Born charges with their ground state (16 atoms, 9 k-points): 1.9 min on 4 vCPUs (Intel Xeon).", "r²SCAN DFPT permittivity and Born charges with their ground state (16 atoms, 16 k-points, further k-points of its own for the field's response): 14 s on 16 vCPUs (Intel Xeon).", "Together these used 1.8 vCPU-hours."]}}